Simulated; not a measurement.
{"property": "cleavage", "host": "CoSi2", "host_structure": "fluorite-type", "plane": "(2 1 0)", "series": ["The cleavage of fluorite-type CoSi2", "The cleavage of fluorite-type crystals on (2 1 0)"], "definition": "The work of separation is the energy to part the crystal at a cut, per unit area, and so is the sum of the two new faces' energies. The rigid one moves the two sides apart with no atom relaxed, and the traction is its slope with the opening. The cut is the one with the lowest relaxed work that was found in the plane's own cell, and the lowest work also counts any wider cell that was searched. Griffith's toughness is the stress intensity at which a sharp mode-I crack on this plane releases the lowest work, by anisotropic elasticity in plane strain. It is given as a range over the directions of the crack's front. It leaves out lattice trapping and plastic flow, so a ductile metal's real toughness is far higher. The z axis is the plane's normal, so a slab's upper face is (2 1 0).", "method": "r²SCAN in VASP 6.6.1 (a patched build), on 39 atoms that are 15.4 Å thick, in a cell of 5.31 × 6.51 Å at 66°, with about 12.5 Å of vacuum once they're apart. The learned potential PET-MAD ranked 4 cuts of the plane's own cell, and searched the lowest for other forms, in 152 relaxations from shakes and bursts of heat. No wider cell was searched. r²SCAN then relaxed the starts that are listed, and every value and structure here is DFT's. No atom was added or removed, and a reconstruction of a longer period would be missed. Proposed forms in which a layer peels off were left out, since in a metastable crystal they begin another phase. So were clean faces on which the search's heat or hard shakes had put an atom on another element's site, or sunk one metal below another, which takes diffusion. The slab's middle, with 9 of its atoms, was held as in the crystal. The rest was relaxed on 27 k-points, and the energy is on 64 k-points, with Methfessel–Paxton smearing of 0.2 eV and, where its faces differ, a dipole correction. A relaxation had that only if the slab has a gap and its two vacuum levels differ by over 1 eV. The closed cell has the same points in the plane, and its cut was opened by lengthening its third vector, with fewer points along that as it opens, which can move the curve's tail by up to 3% of the work. All values are from plane waves to 600 eV and the PAW datasets Co_sv_GW and Si. Stresses were corrected for the basis's Pulay stress. Moments, parallel on each face, were tried on any d elements among the atoms that lose bonds. A magnetic state is given if it's over 4 meV lower, so where moments are just setting in, a traction can be too high by a few per cent of the peak. PBEsol, RPBE and r²SCAN+rVV10 repeated the key energies, and the traction at r²SCAN's peak, as single points on its structures, strained to their own lattices, but for r²SCAN+rVV10, which is on r²SCAN's. The other functionals had the starting moments of r²SCAN's magnetic states, and tried no others. Bader's charges are from critic2. Neighbours are listed out to 2.81 Å, or to 1.22 times the nearest one's distance if that is more, and gaps are those on the k-mesh. There is no spin–orbit coupling, zero-point motion or temperature.", "known_errors": "The main method missed its check against published measurements, most of them taken from abstracts or at second hand: Griffith's toughness was off by 64% (1.3 MPa√m) at the median of 12 measured planes of metallic crystals, and too low in 9, as plastic flow adds to the real one, and the order was right in 60% of the pairs whose measurements differ by over 30%. The plane of lowest toughness was one that is seen to cleave most readily in 36 of 47 crystals. In a sample of planes, a finer k-mesh or a thicker slab moved the work by under 1%, but by 3% where a face reconstructs deeply. Single points in a second code, our DFT code, on the same structures gave most works within 2%, and all within about 4%. With dispersion a slab still attracts its images: twice the vacuum raised such functionals' works by up to 0.013 J/m², which is 3% of a layered crystal's. A harder search of the wider cells was then added wherever a wider form competes, except in metallic elements, but such a plane may have a still lower one. The traction is that of the cut of the lowest rigid work, and on the learned potential another cut's peak is over 10% lower in 4% of planes.", "doubts": ["Some of these results are doubtful; see the notes after them."], "rigid_work_of_separation_J_per_m2": {"r2SCAN": 4.7, "PBEsol": 4.8, "RPBE": 3.78, "r2SCAN+rVV10": 5.21}, "relaxed_work_of_separation_J_per_m2": {"r2SCAN": 4.31, "PBEsol": 4.34, "RPBE": 3.49, "r2SCAN+rVV10": 4.79}, "agreement_on_the_lowest_work": "The methods span 1.3 J/m², or 31% of their mean size.", "peak_traction_GPa": {"r2SCAN": 31.2, "PBEsol": 30.5, "RPBE": 25.8, "r2SCAN+rVV10": 31.9}, "agreement_on_the_traction": "The methods span 6.1 GPa, or 20% of their mean size.", "opening_at_the_peak_r2SCAN_ang": 0.52, "Griffith_toughness_r2SCAN_MPa_sqrt_m": [0.97, 1.01], "stiffness_along_the_normal_r2SCAN_GPa": 301, "cut": {"bonds_broken_in_the_cell": "8 Co–Si of 2.30 Å, 6 Si–Si of 2.66 Å", "outermost_atoms": "1 Co on the upper face and 2 Si on the lower", "gap_between_its_atomic_planes_ang": 0.59, "bonds_broken_per_nm2": 44.4, "rigid_work_per_broken_bond_r2SCAN_eV": 0.66}, "perfect_crystal_r2SCAN": {"space_group": "Fm-3m (225)", "conventional_cell_to_which_the_indices_refer": {"a_ang": 5.313}, "atoms": [{"element": "Si", "neighbours_ang": "4 Co at 2.300, 6 Si at 2.656", "bader_charge_e": 0.61}, {"element": "Co", "neighbours_ang": "8 Si at 2.300", "bader_charge_e": -1.21}]}, "rigid_opening_r2SCAN": {"columns": ["opening_ang", "energy_J_per_m2", "traction_GPa", "largest_moment_muB"], "rows": ["0 | 0.0 | -0.03 | –", "0.15 | 0.145 | 17.8 | –", "0.3 | 0.488 | 27.0 | –", "0.45 | 0.925 | 30.6 | –", "0.52 | 1.139 | 31.2 | –", "0.6 | 1.385 | 30.6 | –", "0.8 | 1.974 | 28.1 | –", "1.05 | 2.617 | 23.7 | –", "1.4 | 3.325 | 17.0 | –", "1.9 | 3.959 | 9.41 | 0.62", "2.6 | 4.4 | 4.09 | 0.87", "3.6 | 4.618 | 1.21 | 0.84", "apart | 4.697 | – | 0.83"]}, "starts_on_the_coarser_mesh_r2SCAN": [{"start": "the rigid cut", "work_J_per_m2": 4.58}, {"start": "the rigid cut", "cut": {"bonds_broken_in_the_cell": "8 Co–Si of 2.30 Å, 8 Si–Si of 2.66 Å", "outermost_atoms": "1 Si on both faces", "shape": "it shares one atomic plane's atoms between the sides"}, "work_J_per_m2": 4.7}, {"start": "the rigid cut", "cut": {"bonds_broken_in_the_cell": "12 Co–Si of 2.30 Å, 6 Si–Si of 2.66 Å", "outermost_atoms": "1 Co on the upper face and 2 Si on the lower", "shape": "the sides interlock by 0.59 Å"}, "work_J_per_m2": 4.98}, {"start": "the potential's lowest", "work_J_per_m2": 4.31, "ended": "as the one given"}, {"start": "the potential's lowest", "cut": {"bonds_broken_in_the_cell": "12 Co–Si of 2.30 Å, 6 Si–Si of 2.66 Å", "outermost_atoms": "1 Co on the upper face and 2 Si on the lower", "shape": "the sides interlock by 0.59 Å"}, "work_J_per_m2": 4.64}, {"start": "a shake of the best", "work_J_per_m2": 4.31}], "relaxed_slab_r2SCAN": {"work_function_eV": {"upper_face": 4.74, "lower_face": 4.96}, "outermost_atoms_of_the_upper_face": [{"element": "Si", "depth_ang": 0.0, "moved_outwards_ang": 0.1, "moved_sideways_ang": 0.28, "neighbours_ang": "1 Co at 2.176, 1 Co at 2.251, 1 Si at 2.264, 1 Co at 2.359, 1 Si at 2.686", "bader_charge_e": 0.37}, {"element": "Co", "depth_ang": 0.7, "moved_outwards_ang": 0.0, "moved_sideways_ang": 0.19, "neighbours_ang": "2 Si at 2.176, 2 Si at 2.206, 2 Si at 2.298, 1 Co at 2.565", "bader_charge_e": -1.1}, {"element": "Si", "depth_ang": 1.2, "moved_outwards_ang": 0.09, "moved_sideways_ang": 0.23, "neighbours_ang": "2 Co at 2.202, 1 Co at 2.329, 1 Co at 2.379, 1 Si at 2.427, 1 Si at 2.556", "bader_charge_e": 0.53}, {"element": "Co", "depth_ang": 1.22, "moved_outwards_ang": -1.71, "moved_sideways_ang": 0.86, "neighbours_ang": "2 Si at 2.198, 2 Si at 2.251, 1 Co at 2.565, 1 Co at 2.663, 2 Co at 2.753, 2 Si at 2.800", "bader_charge_e": -0.54}, {"element": "Co", "depth_ang": 1.89, "moved_outwards_ang": 0.0, "moved_sideways_ang": 0.05, "neighbours_ang": "2 Si at 2.299, 2 Si at 2.317, 2 Si at 2.359, 2 Si at 2.379, 2 Co at 2.753", "bader_charge_e": -1.0}], "outermost_atoms_of_the_lower_face": [{"element": "Si", "depth_ang": 0.0, "moved_outwards_ang": -0.12, "moved_sideways_ang": 0.11, "neighbours_ang": "1 Co at 2.235, 1 Co at 2.248, 1 Si at 2.525, 1 Si at 2.574, 1 Si at 2.652, 1 Si at 2.739", "bader_charge_e": 0.28}, {"element": "Co", "depth_ang": 0.46, "moved_outwards_ang": 0.02, "moved_sideways_ang": 0.03, "neighbours_ang": "2 Si at 2.235, 2 Si at 2.301, 2 Si at 2.316", "bader_charge_e": -0.79}, {"element": "Si", "depth_ang": 1.02, "moved_outwards_ang": 0.05, "moved_sideways_ang": 0.05, "neighbours_ang": "2 Co at 2.317, 1 Co at 2.332, 1 Si at 2.586, 1 Si at 2.652, 1 Si at 2.671, 1 Si at 2.701, 1 Si at 2.726", "bader_charge_e": 0.3}, {"element": "Co", "depth_ang": 1.71, "moved_outwards_ang": -0.05, "moved_sideways_ang": 0.01, "neighbours_ang": "2 Si at 2.248, 2 Si at 2.276, 4 Si at 2.328", "bader_charge_e": -1.2}, {"element": "Si", "depth_ang": 2.26, "moved_outwards_ang": 0.0, "moved_sideways_ang": 0.05, "neighbours_ang": "2 Co at 2.290, 1 Co at 2.301, 1 Co at 2.325, 1 Si at 2.525, 1 Si at 2.622, 1 Si at 2.641, 1 Si at 2.671, 2 Si at 2.695", "bader_charge_e": 0.67}], "structure": {"cell_ang": [[5.313, 0.0, 0.0], [2.656, 5.94, 0.0], [0.0, 0.0, 27.3]], "atoms_ang": ["Si -1.288 4.058 6.368", "Si -4.027 15.938 6.368", "Co -0.001 -3.587 6.826", "Si -1.294 0.566 7.385", "Si -4.021 12.446 7.385", "Co -0.001 -7.134 8.078", "Si -1.312 -3.009 8.626", "Si -4.003 8.870 8.626", "Co -0.001 -10.709 9.210", "Si -1.331 -6.531 9.825", "Si -3.984 5.348 9.825", "Co -0.001 -14.267 10.397", "Si -1.319 -10.109 10.999", "Si -3.996 1.771 10.999", "Co -0.001 -17.817 11.600", "Si -1.329 -13.662 12.190", "Si -3.986 -1.782 12.190", "Co -0.001 -21.383 12.784", "Si -1.329 -17.225 13.378", "Si -3.986 -5.346 13.378", "Co -0.001 -24.947 13.972", "Si -1.329 -20.789 14.566", "Si -3.986 -8.910 14.566", "Co -0.001 -28.511 15.160", "Si -1.311 -24.329 15.772", "Si -4.004 -12.450 15.772", "Co -0.001 -32.052 16.337", "Si -1.313 -27.913 16.915", "Si -4.002 -16.033 16.915", "Co -0.001 -35.559 17.607", "Si -1.356 -31.499 18.109", "Si -3.959 -19.619 18.109", "Co -0.001 -39.253 18.725", "Si -1.444 -35.242 19.408", "Si -3.871 -23.363 19.408", "Co -0.001 -42.953 19.915", "Si -1.133 -38.401 20.611", "Si -4.182 -26.521 20.611", "Co -0.001 -45.464 19.394"]}}, "notes_on_the_results": {"doubts": ["From either of two starts, a single point for PBEsol's value kept under half the moments of the state that it repeats, so it may be another magnetic state's.", "From either of two starts, a single point for RPBE's value kept under half the moments of the state that it repeats, so it may be another magnetic state's.", "r²SCAN gave the host's atoms at the faces moments of up to 0.83 μB, though the crystal isn't a magnet. It tends to overstate metals' magnetism."]}, "run_times": ["r²SCAN relaxation of the crystal, in VASP (3 atoms): 308 s on 16 vCPUs (AMD EPYC).", "a search of cuts and their faces on the learned potential PET-MAD, 2 runs (39 atoms): 621 to 622 s each on 16 vCPUs (Intel Xeon).", "r²SCAN relaxation of a slab, in VASP, 5 runs (39 atoms): 3,055 to 18,654 s each on 32 vCPUs (AMD EPYC).", "r²SCAN trial of moments, in VASP (39 atoms): 2,817 s on 32 vCPUs (Intel Xeon).", "r²SCAN relaxation of a slab, from a shake, in VASP (39 atoms): 5,136 s on 32 vCPUs (AMD EPYC).", "r²SCAN single point of a slab, in VASP, 5 runs (39 atoms): 1,521 to 6,830 s each on 32 vCPUs (AMD EPYC, Intel Xeon).", "r²SCAN single point of the closed cell, in VASP (39 atoms): 1,410 s on 32 vCPUs (AMD EPYC).", "r²SCAN single point of a partly opened cut, in VASP, 11 runs (39 atoms): 2,038 to 7,931 s each on 32 vCPUs (AMD EPYC, Intel Xeon).", "PBEsol relaxation of the crystal, in VASP (3 atoms): 21 s on 16 vCPUs (AMD EPYC).", "PBEsol single point of the closed cell, in VASP (39 atoms): 796 s on 32 vCPUs (AMD EPYC).", "PBEsol single point of a slab, in VASP, 3 runs (39 atoms): 1,185 to 3,981 s each on 32 vCPUs (AMD EPYC, Intel Xeon).", "PBEsol single point of a partly opened cut, in VASP (39 atoms): 1,263 s on 32 vCPUs (AMD EPYC).", "RPBE relaxation of the crystal, in VASP (3 atoms): 29 s on 16 vCPUs (AMD EPYC).", "RPBE single point of the closed cell, in VASP (39 atoms): 649 s on 32 vCPUs (AMD EPYC).", "RPBE single point of a slab, in VASP, 3 runs (39 atoms): 1,324 to 4,111 s each on 32 vCPUs (AMD EPYC).", "RPBE single point of a partly opened cut, in VASP (39 atoms): 1,095 s on 32 vCPUs (AMD EPYC).", "r²SCAN+rVV10 single point of the closed cell, in VASP (39 atoms): 2,037 s on 32 vCPUs (AMD EPYC).", "r²SCAN+rVV10 single point of a slab, in VASP, 2 runs (39 atoms): 1,756 to 6,699 s each on 32 vCPUs (AMD EPYC, Intel Xeon).", "r²SCAN+rVV10 single point of a partly opened cut, in VASP (39 atoms): 1,858 s on 32 vCPUs (AMD EPYC).", "r²SCAN phonons and stiffness of the unstrained crystal, in VASP (24 atoms): 2,444 s on 32 vCPUs (AMD EPYC)."]}